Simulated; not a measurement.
{"film": "organosilicate glass (SiCOH) with two methyl groups to three Si", "gas": "Ne", "method": "Plane-wave PAW DFT in VASP 6.6.1, at Γ, in fixed periodic cells with one neutral molecule or atom of the gas. The learned potential PET-MAD-S 1.6, with D3, proposed the sites and paths, and chose the optimiser's steps. Any structure here was then relaxed on r²SCAN+rVV10's own forces, with a cutoff of 400 eV and VASP's standard PAW datasets for most non-metals. Those settings also gave the vibrations, and leave multiple bonds such as N₂'s about 1% too long. Energies are single points at those structures, with more accurate datasets and a cutoff of 600 eV, in r²SCAN+rVV10, rev-vdW-DF2, PBE0-D3(BJ) and r²SCAN. The last lacks long-range dispersion, and any of them may prefer another site or path than the first's. Spin is assumed to be absent. Energies have no zero-point or thermal term, unless they say so.", "cells": "The film is modelled by 5 periodic cells, with no surface, which were chosen from 12 for a low energy and a wide gap. Each was built from chosen groups, with no dangling bond, by Wooten, Winer and Weaire's bond switching on our own rough springs, at a chosen 1.45 g/cm³, so its chemistry is assumed, and a deposited film has more defects. The learned potential PET-MAD-S 1.6 then relaxed each, with or without a brief anneal, and kept whichever of 50 or more local disturbances lowered it, and r²SCAN+rVV10 relaxed it to zero stress. This case tried 5 of them, with their atoms relaxed again in VASP.", "check_against_measurements": "This case has no verdict of its own. r²SCAN+rVV10's medians, with zero-point energy, were compared with measurements by marks that were set beforehand. For He, Ne, H₂, O₂, Ar and N₂ in plain, melt-quenched amorphous SiO₂ they're 0.07 eV from silica glass's heats of solution on average, and five bind too strongly. That passes the mark of 0.1 eV, but is 64% of their mean size, so it shows little more than that they're small. SiO₂ of ordinary density that was built by bond switching does the same.", "known_errors": "These are in r²SCAN+rVV10, with percentages of the values' mean size. A case's cells scatter by 0.12 eV (33%) on average, as a standard deviation, so a median of five is itself rough. In cells of 22 films, nearly all of light elements, eight k-points, relaxing at the final settings, or single points in a second code (our DFT code) each moved the value by at most 0.006 eV (under 2%) on average, as did eight copies of the cell with one molecule, in the learned potential. A harder search from another seed found a site more than 0.05 eV lower in 1 of 30 cells, by 0.38 eV (57% of that one).", "film_alone": {"atoms_in_a_cell": {"Si": 27, "C": 18, "O": 45, "H": 54}, "density_g_per_cm3": 1.61, "median_gap_at_Γ_eV": {"r²SCAN+rVV10": 6.12, "rev-vdW-DF2": 5.34, "PBE0-D3(BJ)": 7.88, "r²SCAN": 6.26}}, "definitions": "A cell's energy of solution is that of moving one molecule or atom from the vacuum to the lowest site found in that cell, and is negative where it binds. The gas has to stay whole, with no new covalent bond, though it may bind to a metal's ion, and H₂O, NH₃, HF and H₂ to any cation. The potential relaxed it from dozens of starts in each cell, and r²SCAN+rVV10 from the lowest few of those. A real film also has rare sites that cells so small lack, which could hold the first of a gas more tightly. The gas's vibrations are harmonic, with the film held. One whose force constant is negative or under 0.05 eV/Å² is listed as soft, and is raised to that wherever it's used. The film's strain energy is that of its atoms as they stand, with the gas taken away, minus the relaxed film's. Two of the film's atoms count as bonded up to 0.33 Å beyond their covalent radii's sum, but not a metal to a metal, Si or Ge, nor two cations that only share an edge. A bond is listed as broken or made only if their distance also changes by more than 0.5 Å.", "cells_with_a_value": 5, "median_energy_of_solution_eV": {"r²SCAN+rVV10": -0.15, "rev-vdW-DF2": -0.11, "PBE0-D3(BJ)": -0.09, "r²SCAN": -0.06}, "methods_with_dispersion_agree": {"on_the_sign": true, "spread_eV": 0.06, "as_a_percent_of_r²SCAN+rVV10's": 40}, "r²SCAN+rVV10's_median_with_the_gas's_zero-point_energy_eV": -0.13, "by_cell": {"cell 1": {"energy_above_the_free_gas_eV": {"r²SCAN+rVV10": -0.15, "rev-vdW-DF2": -0.09, "PBE0-D3(BJ)": -0.06, "r²SCAN": -0.06}, "r²SCAN+rVV10": {"zero-point_energy_above_the_free_gas's_eV": 0.01, "gas's_wavenumbers_per_cm": [50, 60, 80], "nearest_contacts_Å": "Ne···H 2.54, Ne···H 2.73, Ne···H 3.04, Ne···O 3.08, Ne···O 3.12, Ne···H 3.16", "gas's_Bader_charge": -0.02, "from_its_centre_to_the_untouched_film's_nearest_atom_Å": 2.25, "film's_largest_move_Å": "H 0.33", "film's_strain_energy_eV": 0.0, "film's_bonds_changed": "none", "film's_atoms_within_4_Å_of_that_centre": "H 0.92 -1.97 -1.32; H -0.84 -0.38 2.57; H 2.17 -0.81 1.97; O 0.60 2.85 0.99; O -2.90 0.88 0.74; H -1.80 -1.73 1.94; O 2.79 1.51 0.42; O -2.08 2.05 -1.47; C 1.96 -2.12 -1.60; O 2.52 0.65 -2.05; C -1.81 -0.89 2.64; H -1.61 -2.87 -0.85; H 2.57 -2.12 -0.69; O -0.93 -0.78 -3.18; O -3.00 -0.42 -1.57; Si -3.15 1.01 -0.85; Si 2.10 2.51 1.47; H 1.19 -1.67 3.18; Si -2.33 -1.41 -2.67; Si 2.52 -0.81 -2.77; C 2.20 -1.58 2.75; Si -3.12 0.34 2.25; Si 3.33 1.66 -1.10; O 2.06 1.72 2.87"}}, "cell 2": {"energy_above_the_free_gas_eV": {"r²SCAN+rVV10": -0.14, "rev-vdW-DF2": -0.11, "PBE0-D3(BJ)": -0.09, "r²SCAN": -0.06}, "r²SCAN+rVV10": {"zero-point_energy_above_the_free_gas's_eV": 0.01, "gas's_wavenumbers_per_cm": ["soft", 40, 40], "nearest_contacts_Å": "Ne···H 3.13, Ne···H 3.15, Ne···H 3.19, Ne···O 3.21, Ne···O 3.24, Ne···O 3.34", "gas's_Bader_charge": -0.01, "from_its_centre_to_the_untouched_film's_nearest_atom_Å": 3.18, "film's_largest_move_Å": "H 0.05", "film's_strain_energy_eV": 0.0, "film's_bonds_changed": "none", "film's_atoms_within_4_Å_of_that_centre": "H -2.09 -1.87 -1.40; H -0.52 -2.40 -1.98; H 0.80 2.87 1.12; O 2.80 -1.28 0.89; O -0.17 -0.07 3.23; O -2.83 1.72 0.42; O 1.50 1.27 -2.75; O -0.90 0.30 -3.26; C -1.56 -2.25 -2.28; O 3.36 0.00 -1.35; O 1.04 -2.28 2.63; O -1.41 2.13 2.63; Si 2.13 -2.62 1.50; O 1.42 -3.45 0.29; H 1.51 -1.86 -3.00; Si 0.11 1.53 -3.52; Si 2.76 0.24 -2.84"}}, "cell 3": {"energy_above_the_free_gas_eV": {"r²SCAN+rVV10": -0.15, "rev-vdW-DF2": -0.11, "PBE0-D3(BJ)": -0.09, "r²SCAN": -0.06}, "r²SCAN+rVV10": {"zero-point_energy_above_the_free_gas's_eV": 0.01, "gas's_wavenumbers_per_cm": ["soft", 40, 60], "nearest_contacts_Å": "Ne···H 2.85, Ne···O 3.07, Ne···O 3.07, Ne···H 3.08, Ne···H 3.11, Ne···H 3.19", "gas's_Bader_charge": -0.02, "from_its_centre_to_the_untouched_film's_nearest_atom_Å": 2.84, "film's_largest_move_Å": "O 0.02", "film's_strain_energy_eV": 0.0, "film's_bonds_changed": "none", "film's_atoms_within_4_Å_of_that_centre": "H -2.76 0.47 -0.49; O 2.83 -1.04 0.61; O -1.03 0.98 -2.72; H -0.04 -1.94 -2.39; H -0.42 -1.98 2.36; H -1.77 -0.84 2.52; O -1.54 2.73 0.99; O 1.53 -2.98 -0.72; O 2.01 2.78 -0.54; O 0.95 2.80 1.88; C -1.45 -1.87 2.74; O 2.56 0.96 -2.41; Si 2.92 -2.22 -0.49; C -3.42 1.34 -0.55; O 3.16 1.46 1.45; Si 2.33 2.77 1.04; C -0.23 -1.65 -3.43; Si -2.47 2.90 -0.33; Si -1.51 -0.34 -3.54; Si -0.78 2.57 -2.85; O -1.50 3.28 -1.58; H -2.09 -2.55 2.18; Si 2.21 2.53 -2.13"}}, "cell 4": {"energy_above_the_free_gas_eV": {"r²SCAN+rVV10": -0.12, "rev-vdW-DF2": -0.04, "PBE0-D3(BJ)": -0.03, "r²SCAN": -0.03}, "r²SCAN+rVV10": {"zero-point_energy_above_the_free_gas's_eV": 0.01, "gas's_wavenumbers_per_cm": [60, 70, 100], "nearest_contacts_Å": "Ne···H 2.49, Ne···H 2.80, Ne···O 2.87, Ne···O 2.87, Ne···O 3.00, Ne···O 3.09", "gas's_Bader_charge": -0.02, "from_its_centre_to_the_untouched_film's_nearest_atom_Å": 2.35, "film's_largest_move_Å": "H 0.15", "film's_strain_energy_eV": 0.01, "film's_bonds_changed": "none", "film's_atoms_within_4_Å_of_that_centre": "H -2.04 -0.05 -1.42; H -1.53 -1.30 1.95; O -0.24 -2.69 -0.96; O 2.44 1.49 -0.19; O 1.06 0.30 2.79; O -1.35 1.36 2.43; O 0.80 2.62 1.59; O -0.56 2.60 -1.77; Si 0.21 1.68 2.78; C -2.69 0.74 -1.83; Si -2.10 2.39 -1.30; O -2.22 2.61 0.29; Si 1.96 2.87 0.52; O 0.89 -3.23 1.37; C -1.66 -2.33 2.30; Si 0.80 -3.67 -0.17; H 3.34 -1.09 -1.52; Si -2.62 2.16 1.80; H -2.14 -2.91 1.50; Si -1.07 -3.02 -2.32"}}, "cell 5": {"energy_above_the_free_gas_eV": {"r²SCAN+rVV10": -0.15, "rev-vdW-DF2": -0.12, "PBE0-D3(BJ)": -0.1, "r²SCAN": -0.07}, "r²SCAN+rVV10": {"zero-point_energy_above_the_free_gas's_eV": 0.01, "gas's_wavenumbers_per_cm": [30, 40, 50], "nearest_contacts_Å": "Ne···H 2.90, Ne···H 2.92, Ne···H 2.99, Ne···H 3.12, Ne···O 3.25, Ne···H 3.26", "gas's_Bader_charge": -0.01, "from_its_centre_to_the_untouched_film's_nearest_atom_Å": 2.87, "film's_largest_move_Å": "H 0.13", "film's_strain_energy_eV": 0.0, "film's_bonds_changed": "none", "film's_atoms_within_4_Å_of_that_centre": "H 1.06 -2.35 -1.33; H 1.10 2.64 0.57; H -2.30 1.54 -1.11; H -0.63 3.02 0.50; O 2.52 -1.56 1.35; H -1.54 -1.34 -2.54; H -0.08 2.78 -1.70; O -1.83 -2.00 1.85; O 2.57 1.37 -1.64; O 1.70 0.49 2.85; H -0.31 1.57 -2.98; C 0.33 3.35 0.90; O -3.31 -0.01 1.10; O 3.29 0.91 0.84; O 0.47 -3.16 1.60; Si 2.97 -0.16 2.03; Si 1.91 -2.99 0.89; C 1.75 -3.11 -0.94; C 0.21 2.50 -2.71; H 0.29 3.27 1.99; C -3.25 2.03 -0.86; Si 3.81 0.98 -0.68"}}}, "run_times": ["r²SCAN+rVV10 relaxation and vibrations of the free gas, in VASP (1 atoms): 50 s on 16 vCPUs (AMD EPYC).", "single points in r²SCAN+rVV10, then rev-vdW-DF2, then r²SCAN, then PBE0-D3(BJ), in VASP, 16 runs (1 to 145 atoms): 209 to 2,418 s each on 16 vCPUs (AMD EPYC, Intel Xeon).", "r²SCAN+rVV10 relaxation of the film alone, in VASP, 8 runs (144 atoms): 234 to 1,052 s each on 16 vCPUs (AMD EPYC, Intel Xeon).", "the search for sites and paths with the learned potential PET-MAD-S 1.6, 5 runs (145 atoms): 1,339 to 3,239 s each on 16 vCPUs (AMD EPYC, Intel Xeon).", "r²SCAN+rVV10 relaxation of the gas at a site, in VASP, 20 runs (145 atoms): 170 to 512 s each on 16 vCPUs (AMD EPYC, Intel Xeon).", "r²SCAN+rVV10 search for the saddle at a top, in VASP, 40 runs (145 atoms): 392 to 1,546 s each on 16 vCPUs (AMD EPYC, Intel Xeon).", "r²SCAN+rVV10 relaxations from both sides of the highest top, in VASP, 5 runs (145 atoms): 974 to 1,876 s each on 16 vCPUs (AMD EPYC, Intel Xeon).", "single points in r²SCAN+rVV10, in VASP, 10 runs (144 atoms): 256 to 539 s each on 16 vCPUs (AMD EPYC, Intel Xeon).", "r²SCAN+rVV10 vibrations of the gas in the held film, in VASP, 10 runs (145 atoms): 416 to 637 s each on 16 vCPUs (AMD EPYC, Intel Xeon)."]}